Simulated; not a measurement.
{"formula": "FePt", "space_group": "P4/mmm", "property": "relaxed structure and ground state", "method": {"name": "r²SCAN+D3", "program": "dft", "in_general": "The crystal is relaxed with density functional theory in a plane-wave PAW code, using r²SCAN+D3, with spin. That is r²SCAN, a meta-GGA functional, with the D3(BJ) correction for dispersion forces. DFT starts from a learned potential's guess (PET-MAD or PET-OMat) where that lies near the starting structure, and from the starting structure too where the guess goes far. A few collinear magnetic orders are tried wherever a moment survives, and the relaxation keeps the starting symmetry unless such an order lowers it. All this is at 0 K, for perfectly ordered crystals, without zero-point energy, spin–orbit coupling or a Hubbard U. D3 adds an attraction between pairs of atoms, whose strength goes by their elements and their numbers of neighbours. It is used with Becke–Johnson damping and without its three-body term. D4 has one, but its pair terms differ too, since they depend on charges and have other fitted numbers. In the binding between layers, chains or molecules, that difference outweighed the triples in about half of 38 crystals that we compared. For some elements the pairs' strength can change abruptly with the number of neighbours, which put steps of up to 75 meV per atom in the energies of their measured crystals as we scaled the cells. Such steps turned up with Cr, Mn, Fe, Co, Ni, Ge, Mo, Tc, Ru, Pd, In, Sn, W, Re, Tl and Pb, though seldom with some of them.", "caveats": ["In our tests, without D3, r²SCAN made most magnetic metals' net moments too large, a few by over half. A weak moment can be several times too large, and even a large one may not be real.", "r²SCAN puts the magnetic metals Cr, Fe and Co too low in energy beside many of their compounds, so one that has been made can seem unstable, most of all where that element is among its competing phases. In our tests, the formation energies of CoSb, Co₂P, Zr₂Co, HfCo₂, FeGe, FeSi and Cr₃Si lay about 0.1 to 0.2 eV per atom above measured ones, but those of Pt's alloys with Cr or Fe (CrPt₃, FePt, FePt₃ and Fe₃Pt) lay about as far below."]}, "notes": ["r²SCAN puts the magnetic metals Cr, Fe and Co too low in energy beside many of their compounds, so one that has been made can seem unstable, most of all where that element is among its competing phases. In our tests, the formation energies of CoSb, Co₂P, Zr₂Co, HfCo₂, FeGe, FeSi and Cr₃Si lay about 0.1 to 0.2 eV per atom above measured ones, but those of Pt's alloys with Cr or Fe (CrPt₃, FePt, FePt₃ and Fe₃Pt) lay about as far below.", "In our tests, without D3, r²SCAN made most magnetic metals' net moments too large, a few by over half. A weak moment can be several times too large, and even a large one may not be real.", "The dispersion term of r²SCAN+D3 can change abruptly with an atom's number of neighbours. As we scaled measured crystals' cells, this put steps of up to 43 meV per atom in the energies of some with Fe. We didn't check this crystal or its elements' references for such a step. One could make its cell and energy wrong."], "structure": {"cell": {"a": 2.72, "c": 3.71}, "sites": [["Fe", "1a", 0, 0, 0], ["Pt", "1d", 0.5, 0.5, 0.5]], "relaxed_in": "r²SCAN+D3", "starting_structure": "a measured one from the Crystallography Open Database", "before_relaxation": {"space_group": "P4/mmm", "cell": {"a": 2.722, "c": 3.7}, "sites": [["Fe", "1a", 0, 0, 0], ["Pt", "1d", 0.5, 0.5, 0.5]]}}, "values": {"volume_Å3_per_atom": 13.72, "density_g_per_cm3": 15.18, "formation_energy_eV_per_atom": -0.33, "band_gap_eV": 0.0, "magnetic_order": "ferromagnetic", "net_spin_moment_μB_per_formula_unit": 3.54, "largest_atomic_spin_moment_μB": 3.27}, "measured": ["Measured at an unlisted temperature: a = 2.722 Å and c = 3.700 Å (Yuasa et al., Journal of the Physical Society of Japan 63, 3129, 1994; COD 1540807). The relaxed volume is 0.1% larger."], "notes_on_the_results": {"notes": ["Relaxed FePt: space group P4/mmm, 2 atoms in the primitive cell, 13.72 Å³ per atom, 15.18 g/cm³", "Neighbours: Fe has 8 Pt at 2.67 Å and 4 Fe at 2.72 Å [cuboctahedron]. Pt has 8 Fe at 2.67 Å and 4 Pt at 2.72 Å [cuboctahedron].", "Formation energy: −0.330 eV per atom, from ferromagnetic bcc Fe (space group Im-3m) and fcc Pt (space group Fm-3m).", "Magnetism: ferromagnetic, with a net moment of 3.54 μB per formula unit (μ₀M = 1.504 T). The moments within atomic spheres, whose radii are about 0.4 of each atom's shortest bond and so grow with it, are Fe 3.27, Pt 0.40 μB.", "This is the lowest state found from ten collinear starts. On the structure relaxed from parallel spins, rougher runs with fewer k-points give the states these energies in meV per Fe, by the share of Fe–Fe pairs that are opposed: parallel, 0; none at 2.72 Å, half at 3.71 Å and none at 3.85 Å, +25; none at 2.72 Å, all at 3.71 Å and none at 3.85 Å, +26; half at 2.72 Å, none at 3.71 Å and all at 3.85 Å, +55; all at 2.72 Å, all at 3.71 Å and none at 3.85 Å, +85. With each relaxed and with the full k-points, the best other state lies 23 meV per Fe higher. The list leaves out further states, from +169 up.", "Band gap (r²SCAN+D3): none, so it is a metal. The density of states at the Fermi level, averaged over about 0.1 eV, is 0.61 per eV per atom. Its spin polarisation is 55%, in favour of the minority spin."]}, "run_times": {"this_calculation": ["r²SCAN+D3 single point, 14 runs: from 3 s (2 atoms, 1,936 k-points, light settings) to 43 s (8 atoms, 484 k-points, spin-polarised, light settings) on 4 vCPUs (Intel Xeon), summing to 3.7 min.", "r²SCAN+D3 relaxation, 3 runs (spin-polarised): from 55 s (4 atoms, 726 k-points, 4 steps) to 1.8 min (4 atoms, 686 k-points, 6 steps) on 4 vCPUs (Intel Xeon), summing to 4.3 min.", "r²SCAN+D3 relaxation, 4 runs (spin-polarised, 5 steps): from 18 s (2 atoms, 7,514 k-points) to 32 s (4 atoms, 700 k-points) on 16 vCPUs, summing to 96 s.", "r²SCAN+D3 single point with band energies (2 atoms, 7,776 k-points, bands at 603 k-points, spin-polarised): 78 s on 4 vCPUs (Intel Xeon).", "s-dftd3, D3 dispersion energies at several volumes (2 atoms): 1 s on 4 vCPUs (AMD EPYC).", "Together these used 63 vCPU-minutes."]}}